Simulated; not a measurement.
{"formula": "Y3Rh7Zn2", "space_group": "R-3m", "property": "orbital make-up of the electronic states", "method": {"name": "r²SCAN, with Löwdin's projections of the states", "program": "our DFT code", "known_error": "In our tests on 61 crystals, our DFT code and VASP agreed within 0.05 eV on a centre and 1 point on a share nine times in ten, but another choice of orbitals often changes a share by 10 to 60% of itself, and typically moves a centre by 0.1 eV, or by 0.3 for an early metal's d and 0.7 for a metal's p."}, "notes": ["Our DFT code projects the states on free atoms' orbitals, made orthogonal by Löwdin's method, and our own script averages over energy, so counts and shares are approximate.", "A shell's centre is the mean energy of the middle 80% of its filled states, over all its element's atoms, and its marks are the means around their 10% and 90% points. Its count includes its share of the bonds, so a formally empty shell has one too.", "In our tests against measurement (in arXiv:1505.05245 and arXiv:2007.11150), r²SCAN put the d states of Zn and Cd 1.6 to 3.2 eV too high.", "Energies are from the Fermi level, and states are counted down to −12 eV, or −17 for Y 4d and Zn 3d. A shell may have gaps between its marks, so its centre is a mean and needn't be a level. Weight in a distant band can pull a mark far out, and the centre too.", "Densities of states are of both spins, and are converged to about 5%, except beside narrow peaks and in dips. Those at the Fermi level are averaged over about 0.1 eV, so beside a steep edge they take in its tail.", "The rest of the states lies in shells that aren't named, such as most elements' outer s, or in no orbital, as between the atoms. Most metals' empty p shells aren't projected on, so their neighbours' counts and shares take in part of that weight.", "The d shell of Y is wide enough to take in part of the neighbours' states, so its weight in the filled states and at the Fermi level can be too high."], "structure": {"cell": {"a": 5.347, "c": 24.724}, "sites": [["Y", "3a", 0, 0, 0], ["Y", "6c", 0, 0, 0.1404], ["Rh", "3b", 0, 0, 0.5], ["Rh", "18h", 0.1648, 0.8352, 0.2509], ["Zn", "6c", 0, 0, 0.3345]], "relaxed_in": "r²SCAN", "starting_structure": "a calculated one from the Alexandria database"}, "values": {"filled_shells": {"Y 4d": {"electrons_per_atom": 2.0, "centre_eV": -2.6, "lower_mark_eV": -4.7, "upper_mark_eV": -0.7}, "Rh 4d": {"electrons_per_atom": 8.4, "centre_eV": -2.61, "lower_mark_eV": -4.5, "upper_mark_eV": -0.8}, "Zn 3d": {"electrons_per_atom": 9.9, "centre_eV": -7.34, "lower_mark_eV": -7.5, "upper_mark_eV": -6.7}}, "states_at_the_fermi_level_per_eV_per_atom": 0.62, "mean_states_per_eV_per_atom_in_ranges_from_the_fermi_level": {"−1.5 to 0 eV": 1.03, "−0.3 to 0 eV": 0.44, "0 to 0.3 eV": 0.78, "0 to 1.5 eV": 0.6}, "shares_at_the_fermi_level_percent": {"Rh 4d": 63, "Y 4d": 18, "Zn 3d": 1, "the rest": 18}, "states_at_the_fermi_level_per_eV_per_atom_of_its_element": {"Y 4d": 0.45, "Rh 4d": 0.67, "Zn 3d": 0.022}}, "ground_state": {"method": "r²SCAN", "program": "our DFT code", "energy_above_hull_meV_per_atom": 10, "magnetic_order": "none"}, "notes_on_the_results": {"notes": ["Within 1.5 eV of the Fermi level the density of states, per eV and atom and averaged over about 0.1 eV, is highest (1.63) at −1.00 eV. Within 1.5 eV of the Fermi level it is lowest (0.36) at +0.75 eV."]}, "run_times": {"this_property": ["Our DFT code, r²SCAN single point with density of states (12 atoms, 8×8×8 k-mesh, 15×15×15 k-mesh for the density of states): 45 s on 16 vCPUs (AMD EPYC)."]}}